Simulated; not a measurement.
{"formula": "BaPd2PtIn4", "space_group": "R-3m", "property": "optical response and colour of a metal", "method": {"name": "r²SCAN", "program": "dft", "known_error": "In our tests on 21 metals, its reflectance near 633 nm missed the measured one by 4 percentage points in the median, but by 19 to 28 in copper, TiN and AuAl₂, and in an earlier test by 38 in VN."}, "notes": ["The spectrum is that of independent particles, without local fields or spin–orbit coupling. The free electrons' damping isn't calculated, but taken as 0.1 eV. The transitions between bands are smeared by 0.1 eV, and their lifetimes, which would smooth peaks and dips, are left out.", "A reflectance is a flat surface's at normal incidence, and the colour is that of its mirror reflection in daylight. They and ε are means over polarisations. The film is free-standing and has that mean ε, and the sunlight is AM1.5G. The sphere is far smaller than the wavelength, and a value for a range is a mean over photon energy. The dip is the lowest clear local minimum from 390 to 750 nm, and its place is only rough.", "The lowest plasmon is taken as the first energy at which ε₁ rises through zero with an ε₂ under 2, or under 5 if that zero is sharp. The strongest peak of energy loss can lie far higher. Over 8 eV ε₁ often grazes zero, so the plasmon can be many eV wide, and another zero could have counted. Its energy hasn't been tested against measurement."], "structure": {"cell": {"a": 4.579, "c": 31.072}, "sites": [["Ba", "3a", 0, 0, 0], ["Pd", "6c", 0, 0, 0.2283], ["Pt", "3b", 0, 0, 0.5], ["In", "6c", 0, 0, 0.1348], ["In", "6c", 0, 0, 0.4087]], "relaxed_in": "r²SCAN", "starting_structure": "a calculated one from the Alexandria database"}, "values": {"unscreened_plasma_energy_of_free_electrons_eV": 4.84, "least_unscreened_plasma_energy_over_polarisations_eV": 2.58, "polarisation_of_plasmon_and_onset": "across c", "lowest_plasmon_eV": 10.86, "interband_onset_eV": null, "reflectance_percent": {"450 nm": 37, "550 nm": 52, "633 nm": 66, "650 nm": 67}, "permittivity_at_633_nm": {"ε1": -9.1, "ε2": 11}, "dip_in_reflectance": {"wavelength_nm": 440, "reflectance_percent": 37}, "interband_ε2": {"0.5 eV": 46, "0.75 eV": 40, "1 eV": 29, "1.25 eV": 21, "1.5 eV": 19, "2 eV": 9.9, "3 eV": 8.5, "5 eV": 5.4}, "plasmonic_quality_−ε1/ε2_at_633_nm": 0.82, "colour_CIELAB": {"L*": 78, "a*": 7, "b*": 18, "C*": 19}, "sunlight_absorbed_by_an_opaque_piece_percent": 38, "daylight_through_a_10_nm_film_percent": 45, "width_of_hyperbolic_range_eV": 0.02, "absorption_of_a_small_sphere_in_water_um2_per_um3": {"400 to 700 nm": 27, "700 to 1350 nm": 4.6}, "mean_interband_ε2_from_800_to_2500_nm": 31}, "ground_state": {"method": "r²SCAN", "program": "dft", "energy_above_hull_meV_per_atom": 80, "magnetic_order": "none"}, "notes_on_the_results": {"notes": ["The free electrons' plasma energy is 4.84 eV (5.6 across c and 2.6 along c). The plasmon is given for light polarised across c, where the crystal conducts best. That polarisation's ε₁ first rises through zero at 2.64 eV, but with an ε₂ of 7.6 that is too damped to count as a plasmon. The lowest zero that is sharp, or has little loss, is the plasmon at 10.86 eV.", "Up to 8 eV, the mean ε₂ of the transitions between bands has local peaks of 51 at 0.6 eV and 9.3 at 3.6 eV. For light polarised across c, the ε₂ of the transitions between bands is already over 1 at 0.3 eV, the lowest energy that is looked at, so no onset is given. A clear window, in which it stays under 1 just above the plasmon, is looked for only where the plasmon lies under 5 eV.", "At 633 nm, depending on the polarisation, it reflects 68% across c and 64% along c, a contrast of 4 points.", "Between 0.5 and 5 eV, a small sphere of it in water absorbs with its most prominent peak at 2.32 eV, where its cross-section for each volume is 35 μm² per μm³ and ε is −3.0 + 6.3i. By 5 eV that cross-section has risen further, to 82. The sphere's plasmon needs ε₁ near −3.5 and a small ε₂.", "From 2.87 eV to 4.18 eV, ε₁ is negative for one polarisation and positive for another, and that is the widest of several such stretches. But to count as hyperbolic it has to be larger in size than ε₂ in both, and no such range is 0.05 eV wide. Within that stretch it comes nearest at 3.95 eV, where ε is −1.5 + 6.8i across c and 2.0 + 9.2i along c."]}, "run_times": {"this_property": ["r²SCAN single point with independent-particle optics (8 atoms, 392 k-points, 133 bands, k·p interpolation between the k-points): 3.5 min on 4 vCPUs (Intel Xeon)."]}}